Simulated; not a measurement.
{"formula": "CdSiP2", "space_group": "I-42d", "property": "infrared spectrum", "method": {"name": "r²SCAN, from the harmonic vibrations at Γ and the Born charges", "program": "dft", "known_error": "In our tests of r²SCAN on 200 measured infrared and Raman lines of 41 crystals, half of the frequencies were within 1.6% and nine in ten within 7%, soft ones worst, but no intensity was compared with a measurement."}, "notes": ["By symmetry, the optical modes are A1 + 3B1, seen in Raman spectra alone; 3B2 + 6E, seen in both Raman and infrared spectra; and 2A2, seen in neither.", "The lines are at their harmonic, transverse frequencies. Stability away from Γ wasn't calculated. Only some are described one by one, mostly the strongest. Intensities are areas, averaged over directions and for a mole of the formula as it's written. A relative one has the largest as 100. Brackets give the direction of the field that is absorbed. Only the main shares of the kinetic energy are given. A line with no motion named may still stretch bonds.", "The remaining notes are on the crystal's structure and ground state.", "The gap in r²SCAN is typically 20 to 30% too narrow, by our tests."], "structure": {"cell": {"a": 5.696, "c": 10.476}, "sites": [["Cd", "4a", 0, 0, 0], ["Si", "4b", 0, 0, 0.5], ["P", "8d", 0.2963, 0.25, 0.125]], "relaxed_in": "r²SCAN", "starting_structure": "a calculated one from the Open Quantum Materials Database"}, "values": {"infrared_active_lines": 9, "strongest_line_cm-1": 478, "its_intensity_km_per_mol": 722, "total_intensity_km_per_mol": 1592, "highest_polar_longitudinal_frequency_cm-1": 503, "lines": [{"frequency_cm-1": 69, "symmetry": "E (⊥ c)", "relative_intensity": 0, "raman_active": true, "kinetic_energy": "Cd 83%"}, {"frequency_cm-1": 154, "symmetry": "E (⊥ c)", "relative_intensity": 9, "raman_active": true, "kinetic_energy": "Cd 36%, P 34%, Si 30%"}, {"frequency_cm-1": 250, "symmetry": "E (⊥ c)", "relative_intensity": 6, "raman_active": true, "kinetic_energy": "P 50%, Si 38%"}, {"frequency_cm-1": 279, "symmetry": "E (⊥ c)", "relative_intensity": 12, "raman_active": true, "kinetic_energy": "P 86%"}, {"frequency_cm-1": 296, "symmetry": "B2 (∥ c)", "relative_intensity": 24, "raman_active": true, "kinetic_energy": "P 85%"}, {"frequency_cm-1": 447, "symmetry": "E (⊥ c)", "relative_intensity": 21, "raman_active": true, "kinetic_energy": "Si 62%, P 38%", "motion": "stretches Si–P"}, {"frequency_cm-1": 478, "symmetry": "B2 (∥ c)", "relative_intensity": 47, "raman_active": true, "kinetic_energy": "P 55%, Si 45%", "motion": "stretches Si–P"}, {"frequency_cm-1": 478, "symmetry": "E (⊥ c)", "relative_intensity": 100, "raman_active": true, "kinetic_energy": "Si 53%, P 47%", "motion": "stretches Si–P"}], "all_absorbing_lines_cm-1": [69, 110, 154, 250, 279, 296, 447, 478, 478], "their_relative_intensities": [0, 1, 9, 6, 12, 24, 21, 47, 100]}, "ground_state": {"method": "r²SCAN", "program": "dft", "energy_above_hull_meV_per_atom": 0, "magnetic_order": "none"}, "notes_on_the_results": {"notes": ["The Born charges, as means over directions and each element's atoms, are 2.01 for Cd, 2.34 for Si and −2.18 for P."]}, "run_times": {"this_property": ["r²SCAN DFPT Γ-point phonons, permittivity and Born charges with their ground state (8 atoms, 5×5×5 k-mesh, 6×6×6 k-mesh for the field's response in a reduced basis): 1.7 min on 16 vCPUs (Intel Xeon)."]}}